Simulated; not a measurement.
{"material": "amorphous SiO₂/largely crystalline HfO₂ with an oxide layer of 75% Sn and 25% Ga", "family": "dipole layers between amorphous silica and largely crystalline hafnia", "design": {"dopant": "Sn", "codopant": "Ga", "share": 25}, "added_cations_1e14_per_cm2": {"Ga": 1.81, "Sn": 5.44}, "method": "Learned potentials made this structure. NEP89 quenched the two films, and PET-MAD relaxed them, and then, with every mass set to 25 u, melted the middle of the stack at 5000 K, held it at 3200 K for 4.5 ps, cooled it to 1400 K in 9 ps and then to 100 K, and relaxed it. r²SCAN at 500 eV (PAW, Γ point, dipole correction) then relaxed it for up to 12 steps, towards 0.12 eV/Å. Atoms tagged 0 stayed where the potentials put them, and those tagged 2 moved as one body. The undoped stacks' and crystalline oxides' values were calculated beforehand in the DFT code, with the same PAW files. A threshold shift is the vacuum step of a blank, which is the same stack with a layer of HfO₂, less this stack's.", "check_against_measurements": "This method missed its check: for six elements, differences between mean shifts were 0.32 V off, where 0.25 was allowed and predicting no change gives 0.44. That supports a large change's direction, and not its size. The other quantities are unchecked. No measured shift was compared for Ga. No measured shift was compared for Sn.", "limits": "There is no silicon channel, gate metal or fixed charge, and the layer was put at the interface by hand. The potentials have no explicit long-range electrostatics. PET-MAD's energies favour large dipoles more than r²SCAN's do, so it probably exaggerates differences between layers. The slab's free faces can set its gap. The melt's height is fixed by an assumed volume for each oxide, which the added thickness mostly repeats.", "note": "This is one small glass. Its step scatters from glass to glass by 0.6 to 1.2 V, depending on the layer, so only the mean of many is a prediction. A state's shares are as the DFT code divides it among the atoms, and another division would give other shares.", "zero_of_the_shifts": "The blank only adds HfO₂ to HfO₂, which should shift nothing, yet its vacuum step lies 0.26 ± 0.05 V from that of the stack with no layer, for an unknown cause. So the zero of these shifts is unsure by about that much, and those from the blank were mostly more negative than the measured ones.", "threshold_shift_of_all_cells_V": {"mean": 0.114, "standard_error": 0.069, "cells": 120, "mean_from_the_stack_with_no_layer": 0.375}, "r2SCAN": {"vacuum_step_hafnia_less_silica_eV": -1.116, "slab_gap_eV": 2.882, "highest_filled_state_shares": {"O": 0.96, "Si": 0.0, "Hf": 0.04, "Ga": 0.0, "Sn": 0.0}, "lowest_empty_state_shares": {"O": 0.58, "Si": 0.03, "Hf": 0.03, "Ga": 0.0, "Sn": 0.35}, "threshold_shift_V": 0.2, "largest_force_left_eV_per_angstrom": 0.09, "dopants": {"Ga": {"effective_coordination_number": 3.94, "oxygen_bond_angstrom": 1.852, "share_of_its_oxygens_on_Si": 0.12, "share_of_its_oxygens_on_Hf": 0.88}, "Sn": {"effective_coordination_number": 4.9, "oxygen_bond_angstrom": 2.026, "share_of_its_oxygens_on_Si": 0.33, "share_of_its_oxygens_on_Hf": 0.67}}, "Si_O_Si_bridges": 43, "oxygens_on_one_Si": 10, "O_O_bonds": 0}, "structure_from_the_learned_potentials": {"cell_angstrom": [10.5, 10.5, 30.0], "elements": "O O O O O O O O O O Si O O Si O Si O Si Si Si O O Si O Si Si O O O O O O O O O Si Si Si Si O O O O Si Si Si Si O O O O O O Si O Si Si Si O Si Si O O O Si O O O O O O O O O Hf O O Hf O O O O Hf Hf O Hf Hf O O O O O O O Hf Hf Hf O O O Hf O O O O Hf O O O O O Hf Hf O O O O Hf O O O Hf Hf O O Hf Hf O O O Hf O Hf O O Hf Hf O Hf O Hf O O O O O Ga O O O O Sn O O O Sn O O Sn Ga Sn O O O Sn O Sn", "tags": "11111101011001100110110011000111111010000000110010101101010001010100000021221212222211112112111112211221111222121222221121212211222221111121221111111111111111111111111", "positions_angstrom": [[1.98, 4.993, 11.669], [2.517, 7.562, 12.099], [9.597, 10.078, 11.284], [1.432, 0.432, 10.263], [9.966, 4.51, 11.185], [0.452, 4.242, 13.647], [4.453, 9.65, 7.179], [5.131, 2.861, 16.875], [8.537, 1.467, 6.73], [8.582, 6.657, 11.503], [3.107, 6.051, 12.14], [7.376, 3.233, 5.417], [0.946, 4.693, 7.419], [4.401, 0.906, 12.037], [5.474, 0.225, 10.982], [6.876, 3.673, 9.34], [5.668, 2.308, 6.942], [6.735, 0.63, 13.713], [1.91, 1.951, 10.608], [7.638, 4.477, 6.458], [7.498, 4.707, 10.373], [6.982, 2.112, 9.833], [7.037, 1.801, 6.202], [3.736, 7.984, 9.238], [9.906, 7.952, 14.675], [10.458, 10.302, 9.932], [4.227, 7.091, 6.831], [0.634, 2.072, 7.01], [2.06, 8.692, 7.312], [9.107, 9.045, 13.757], [3.711, 5.562, 13.579], [4.196, 5.899, 10.914], [6.612, 7.039, 13.362], [0.972, 2.526, 11.79], [9.071, 6.527, 14.223], [10.15, 5.696, 7.442], [7.944, 6.288, 12.951], [1.544, 3.213, 7.748], [5.978, 0.838, 9.589], [6.539, 0.26, 5.825], [0.088, 8.867, 9.144], [5.784, 6.479, 8.807], [7.687, 3.846, 7.956], [4.573, 2.698, 8.068], [5.652, 8.261, 12.854], [4.841, 7.096, 10.048], [0.469, 8.68, 7.562], [9.09, 5.178, 6.317], [5.516, 8.03, 11.24], [5.279, 3.87, 8.982], [6.408, 9.608, 13.256], [10.352, 9.984, 6.786], [3.417, 1.968, 11.263], [9.502, 10.393, 12.877], [9.738, 0.863, 8.917], [0.741, 4.087, 12.067], [5.798, 6.813, 7.2], [8.938, 5.453, 10.417], [4.536, 1.378, 9.024], [9.944, 0.983, 7.316], [3.575, 8.362, 7.648], [7.759, 4.684, 13.227], [6.461, 5.6, 6.371], [3.453, 10.318, 12.717], [6.073, 9.755, 7.042], [5.483, 1.527, 13.145], [9.519, 5.755, 8.936], [6.605, 8.215, 6.89], [3.15, 3.108, 7.407], [6.627, 10.364, 8.457], [1.504, 2.949, 9.336], [10.481, 7.232, 7.045], [4.619, 1.383, 22.766], [3.214, 4.982, 16.407], [1.117, 8.104, 24.155], [1.114, 9.358, 22.572], [3.85, 0.562, 16.645], [6.366, 5.52, 23.055], [7.438, 3.755, 18.186], [1.119, 6.633, 22.768], [6.365, 4.145, 24.525], [8.113, 9.36, 22.572], [9.866, 5.522, 23.055], [4.619, 2.853, 24.157], [1.536, 7.483, 17.173], [1.222, 0.644, 19.978], [8.442, 10.087, 16.698], [9.92, 0.613, 16.062], [8.116, 6.636, 22.765], [1.212, 6.418, 19.521], [2.922, 4.978, 20.983], [1.12, 4.107, 22.575], [5.878, 3.599, 20.154], [6.733, 0.488, 20.922], [2.629, 9.398, 17.299], [10.432, 7.792, 18.399], [3.005, 2.475, 17.074], [2.868, 1.705, 24.583], [2.866, 4.146, 24.534], [2.017, 9.818, 15.357], [7.336, 2.239, 19.627], [9.862, 1.707, 24.582], [2.869, 6.957, 24.583], [5.103, 1.234, 19.145], [7.536, 1.057, 17.991], [5.584, 7.757, 18.084], [9.683, 5.118, 20.881], [6.366, 9.397, 24.53], [8.117, 1.388, 22.757], [4.617, 6.635, 22.764], [1.04, 4.127, 18.271], [9.864, 0.27, 23.056], [3.922, 3.281, 20.618], [6.365, 6.954, 24.582], [9.867, 6.956, 24.581], [4.623, 9.36, 22.57], [4.614, 4.108, 22.574], [2.866, 0.271, 23.055], [4.077, 9.1, 18.76], [1.866, 2.348, 15.522], [1.116, 1.383, 22.772], [4.862, 10.112, 20.276], [4.618, 8.104, 24.155], [9.86, 0.172, 20.85], [2.867, 9.398, 24.524], [8.117, 2.854, 24.151], [5.557, 4.605, 18.083], [5.854, 6.042, 16.54], [8.117, 4.112, 22.569], [6.371, 1.704, 24.58], [8.116, 8.105, 24.156], [9.865, 4.148, 24.527], [6.369, 0.268, 23.055], [9.276, 3.424, 16.046], [2.96, 0.197, 20.905], [9.484, 3.888, 17.929], [8.26, 9.421, 20.392], [9.019, 9.397, 18.48], [1.117, 2.856, 24.159], [1.194, 9.343, 18.888], [2.868, 5.518, 23.06], [9.862, 9.398, 24.528], [6.746, 6.178, 19.118], [3.647, 3.789, 18.718], [9.214, 7.679, 20.256], [3.989, 7.941, 16.565], [0.937, 0.873, 15.098], [4.396, 8.086, 13.926], [8.251, 0.934, 13.123], [1.934, 1.103, 18.154], [6.372, 8.735, 19.828], [2.453, 5.848, 18.041], [6.442, 9.336, 17.05], [0.905, 7.703, 14.23], [9.521, 8.259, 16.233], [5.727, 0.891, 17.059], [6.925, 0.749, 15.332], [9.315, 2.629, 19.498], [2.435, 8.884, 13.588], [8.431, 6.072, 19.801], [9.241, 4.39, 14.451], [4.294, 6.256, 18.726], [0.476, 0.31, 13.383], [1.907, 2.585, 20.464], [4.269, 6.372, 15.302], [9.374, 5.894, 18.14], [1.018, 4.468, 20.391]]}, "structure_after_r2SCAN": {"cell_angstrom": [10.5, 10.5, 30.0], "elements": "O O O O O O O O O O Si O O Si O Si O Si Si Si O O Si O Si Si O O O O O O O O O Si Si Si Si O O O O Si Si Si Si O O O O O O Si O Si Si Si O Si Si O O O Si O O O O O O O O O Hf O O Hf O O O O Hf Hf O Hf Hf O O O O O O O Hf Hf Hf O O O Hf O O O O Hf O O O O O Hf Hf O O O O Hf O O O Hf Hf O O Hf Hf O O O Hf O Hf O O Hf Hf O Hf O Hf O O O O O Ga O O O O Sn O O O Sn O O Sn Ga Sn O O O Sn O Sn", "tags": "11111101011001100110110011000111111010000000110010101101010001010100000021221212222211112112111112211221111222121222221121212211222221111121221111111111111111111111111", "positions_angstrom": [[2.033, 4.858, 11.495], [2.558, 7.409, 11.939], [9.56, 10.04, 11.258], [1.417, 0.411, 10.254], [9.957, 4.507, 11.175], [0.512, 4.338, 13.581], [4.453, 9.65, 7.179], [5.337, 2.566, 16.736], [8.537, 1.467, 6.73], [8.557, 6.664, 11.454], [3.152, 5.907, 11.988], [7.376, 3.233, 5.417], [0.946, 4.693, 7.419], [4.347, 0.843, 12.019], [5.48, 0.228, 10.984], [6.876, 3.673, 9.34], [5.668, 2.308, 6.942], [6.658, 0.527, 13.702], [1.883, 1.932, 10.603], [7.638, 4.477, 6.458], [7.499, 4.704, 10.365], [6.984, 2.111, 9.824], [7.037, 1.801, 6.202], [3.736, 7.984, 9.238], [9.882, 7.85, 14.468], [10.442, 10.293, 9.928], [4.227, 7.091, 6.831], [0.634, 2.072, 7.01], [2.06, 8.692, 7.312], [9.02, 9.052, 13.76], [3.775, 5.358, 13.386], [4.264, 5.808, 10.802], [6.552, 6.929, 13.296], [0.912, 2.49, 11.766], [9.015, 6.444, 14.102], [10.15, 5.696, 7.442], [7.884, 6.206, 12.859], [1.544, 3.213, 7.748], [5.978, 0.838, 9.589], [6.539, 0.26, 5.825], [0.088, 8.867, 9.144], [5.784, 6.479, 8.807], [7.687, 3.846, 7.956], [4.573, 2.698, 8.068], [5.618, 8.173, 12.794], [4.84, 7.077, 10.013], [0.469, 8.68, 7.562], [9.09, 5.178, 6.317], [5.529, 8.001, 11.18], [5.279, 3.87, 8.982], [6.354, 9.508, 13.236], [10.352, 9.984, 6.786], [3.384, 1.938, 11.269], [9.394, 10.398, 12.833], [9.738, 0.863, 8.917], [0.762, 4.066, 12.004], [5.798, 6.813, 7.2], [8.935, 5.45, 10.4], [4.536, 1.378, 9.024], [9.944, 0.983, 7.316], [3.575, 8.362, 7.648], [7.731, 4.596, 13.093], [6.461, 5.6, 6.371], [3.372, 10.207, 12.571], [6.073, 9.755, 7.042], [5.365, 1.407, 13.212], [9.519, 5.755, 8.936], [6.605, 8.215, 6.89], [3.15, 3.108, 7.407], [6.627, 10.364, 8.457], [1.504, 2.949, 9.336], [10.481, 7.232, 7.045], [4.52, 0.964, 22.397], [3.226, 4.698, 16.141], [1.018, 7.686, 23.787], [1.015, 8.94, 22.204], [3.936, 0.282, 16.41], [6.267, 5.101, 22.686], [7.814, 3.464, 18.297], [1.02, 6.214, 22.399], [6.266, 3.726, 24.157], [8.014, 8.942, 22.204], [9.768, 5.103, 22.686], [4.52, 2.434, 23.788], [1.624, 7.197, 16.948], [1.023, 0.417, 19.613], [8.469, 9.822, 16.507], [9.937, 0.52, 16.192], [8.017, 6.217, 22.396], [1.216, 6.051, 19.235], [2.914, 4.553, 20.644], [1.021, 3.688, 22.207], [6.035, 3.065, 19.908], [6.592, 0.102, 20.584], [2.612, 9.144, 17.101], [10.464, 7.45, 18.138], [3.086, 2.166, 16.907], [2.77, 1.286, 24.214], [2.767, 3.727, 24.165], [1.945, 9.616, 15.183], [7.771, 1.889, 19.684], [9.763, 1.288, 24.214], [2.77, 6.538, 24.214], [4.64, 0.935, 19.011], [7.54, 0.765, 18.057], [5.6, 7.413, 17.844], [9.671, 4.603, 20.494], [6.267, 8.978, 24.162], [8.018, 0.969, 22.388], [4.518, 6.216, 22.395], [1.24, 3.747, 17.939], [9.765, -0.148, 22.687], [4.025, 2.761, 20.266], [6.266, 6.535, 24.213], [9.768, 6.537, 24.212], [4.524, 8.941, 22.202], [4.515, 3.689, 22.206], [2.767, -0.148, 22.686], [4.02, 8.71, 18.511], [1.885, 2.175, 15.402], [1.017, 0.964, 22.404], [4.671, 9.729, 20.05], [4.519, 7.686, 23.786], [9.614, -0.127, 20.513], [2.768, 8.979, 24.155], [8.018, 2.436, 23.783], [5.746, 4.242, 17.926], [5.942, 5.676, 16.299], [8.018, 3.694, 22.201], [6.272, 1.285, 24.211], [8.017, 7.686, 23.788], [9.766, 3.729, 24.158], [6.27, -0.151, 22.686], [9.146, 3.098, 15.703], [2.751, -0.243, 20.588], [9.72, 3.422, 17.563], [8.118, 8.942, 20.064], [8.956, 8.992, 18.226], [1.018, 2.437, 23.791], [1.105, 9.066, 18.605], [2.769, 5.099, 22.691], [9.763, 8.979, 24.159], [6.854, 5.853, 18.759], [3.799, 3.495, 18.452], [9.179, 7.228, 19.913], [4.073, 7.628, 16.34], [0.884, 0.724, 15.086], [4.344, 7.938, 13.791], [8.109, 0.893, 13.018], [1.923, 0.731, 17.815], [6.236, 8.299, 19.643], [2.54, 5.541, 17.812], [6.468, 9.109, 16.942], [0.817, 7.624, 13.865], [9.622, 8.075, 16.051], [5.761, 0.608, 17.046], [6.966, 0.558, 15.304], [9.833, 2.098, 19.159], [2.46, 8.71, 13.436], [8.544, 5.566, 19.34], [9.24, 4.293, 14.272], [4.39, 5.889, 18.497], [0.298, 0.409, 13.381], [1.995, 2.188, 20.13], [4.334, 6.054, 15.127], [9.551, 5.452, 17.709], [1.066, 4.046, 20.064]]}, "run_times": ["melt and quench of 2 cells with the learned potential PET-MAD, 64 runs (167 atoms): 2,105 to 6,058 s each on 4 vCPUs (AMD EPYC, Intel Xeon).", "r²SCAN relaxation, 128 runs (167 atoms): 113 to 1,350 s each on 16 vCPUs (AMD EPYC, Intel Xeon).", "HSE06 single point, 4 runs (167 atoms): 551 to 1,048 s each on 16 vCPUs (Intel Xeon)."]}